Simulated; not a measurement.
{"material": "Cd(0001) on MoB(112) (α-MoB structure)", "family": "metal films on borides", "design": {"metal": "Cd(0001)", "substrate": "MoB(112)"}, "interface": "Cd(0001) on MoB(112) (α-MoB structure)", "metal_structure": "hcp", "model": "A clean film on a clean face, at 0 K. It is strained to a common cell with at least six of its atoms to a layer, and never to a smaller one or a multiple of that, even where the two lattices match, so it usually meets the face at many different sites. The work of adhesion is the work to part them, or twice the metal's surface energy if that is less. The contact angle follows from it by the Young–Dupré equation.", "method": "r²SCAN+rVV10 with PAW at 450 eV, in the DFT code. The learned potential PET-MAD searched for the face's reconstruction and the film's placing, and DFT relaxed the lowest that it found, with the ceramic's lower half held and the film's outer layers rigid. There is no dipole correction. Each material's crystal and surface energy, and an insulator's band edges, were calculated once beforehand, and aren't among this design's timed runs.", "check_against_measurements": {"summary": "The work of adhesion was compared with published wetting, mostly read at second hand (Samsonov 1973, Passerone 2006 and 2007, and others). Nearly all is of liquid drops, whose works were divided by 0.78, the median ratio of the liquids' measured tensions to the calculated surface energies. On 18 pairs, changes were 1.21 J/m² off, against 1.36 for predicting none. All 18 were calculated to wet fully, though 13 were measured at over 90°, perhaps on oxidised faces. Each value is then twice the metal's surface energy, whatever the substrate. With one disputed pair, Cu on TiB₂, the method is no better than predicting no change. The height is unchecked. Those pairs are all on TiB₂, ZrB₂ and HfB₂, so the other borides are unchecked, as are films of Sb, Bi and compounds.", "properties": {"work of adhesion": {"bar": "missed, with an error in a change of 1.21 J/m² where at most 0.45 was allowed, and 55% of signs right where 80% were needed", "least_change_taken_as_resolved": "1.3 J/m²"}}}, "work_of_adhesion_J_per_m2": 0.92, "work_to_part_J_per_m2": 1.88, "work_to_part_before_sides_relax_J_per_m2": 2.08, "work_to_part_by_PET_MAD_J_per_m2": 1.46, "given_back_as_sides_relax_J_per_m2": {"film": 0.07, "ceramic": 0.13}, "contact_angle_degrees": 0, "metal_surface_energy_J_per_m2": 0.46, "ceramic_surface_energy_mean_of_both_faces_J_per_m2": 3.06, "first_layer_above_highest_ceramic_atom_angstrom": 2.17, "first_layer_to_nearest_ceramic_atom": {"Cd–B": {"least_angstrom": 2.34, "mean_angstrom": 2.74, "film_atoms": 15, "film_atoms_near_the_least": 7, "near_means_within_angstrom": 0.35}, "Cd–Mo": {"least_angstrom": 2.85, "mean_angstrom": 2.95, "film_atoms": 15, "film_atoms_near_the_least": 15, "near_means_within_angstrom": 0.35}}, "in_the_top_angstrom_of_a_cell_of_the_bare_face": "4 B and 4 Mo", "area_angstrom2": 115.5, "film_principal_strains": [0.067, -0.0549], "angle_as_laid_between_film_shortest_in_plane_bond_and_face_shortest_repeat_degrees": 23.8, "k_mesh": [3, 2, 1], "crystals": ["MoB is indexed in I41/amd, with a = 3.111 Å, c = 16.931 Å, as DFT relaxed it. It started from the Crystallography Open Database's entry 9008953, which PET-MAD relaxed first."], "structure_relaxed_by_PET_MAD": {"cell_angstrom": [[0.0, 8.747, 0.0], [-13.201, 0.0, 0.0], [0.0, 0.0, 28.661]], "elements": ["B", "B", "B", "B", "B", "B", "Mo", "Mo", "Mo", "Mo", "Mo", "Mo", "Mo", "Mo", "Mo", "Mo", "Mo", "Mo", "B", "B", "B", "B", "B", "B", "B", "B", "B", "B", "B", "B", "Mo", "Mo", "Mo", "Mo", "Mo", "Mo", "Mo", "Mo", "Mo", "Mo", "Mo", "Mo", "B", "B", "B", "B", "B", "B", "B", "B", "B", "B", "B", "B", "Mo", "Mo", "Mo", "Mo", "Mo", "Mo", "Mo", "Mo", "Mo", "Mo", "Mo", "Mo", "B", "B", "B", "B", "B", "B", "B", "B", "B", "B", "B", "B", "Mo", "Mo", "Mo", "Mo", "Mo", "Mo", "Mo", "Mo", "Mo", "Mo", "Mo", "Mo", "B", "B", "B", "B", "B", "B", "Cd", "Cd", "Cd", "Cd", "Cd", "Cd", "Cd", "Cd", "Cd", "Cd", "Cd", "Cd", "Cd", "Cd", "Cd", "Cd", "Cd", "Cd", "Cd", "Cd", "Cd", "Cd", "Cd", "Cd", "Cd", "Cd", "Cd", "Cd", "Cd", "Cd", "Cd", "Cd", "Cd", "Cd", "Cd", "Cd", "Cd", "Cd", "Cd", "Cd", "Cd", "Cd", "Cd", "Cd", "Cd", "Cd", "Cd", "Cd", "Cd", "Cd", "Cd", "Cd", "Cd", "Cd", "Cd", "Cd", "Cd", "Cd", "Cd", "Cd"], "positions_angstrom": [[-5.514, 6.449, 5.5], [-1.114, 6.449, 5.5], [-9.914, 6.449, 5.5], [-8.788, 2.076, 5.5], [-4.388, 2.076, 5.5], [-13.188, 2.076, 5.5], [-6.59, 2.667, 5.799], [-2.19, 2.667, 5.799], [-10.99, 2.667, 5.799], [-7.711, 7.04, 5.798], [-3.31, 7.04, 5.798], [-12.111, 7.04, 5.798], [-5.507, 0.04, 6.126], [-1.107, 0.04, 6.126], [-9.907, 0.04, 6.126], [-8.794, 4.414, 6.125], [-4.393, 4.414, 6.125], [-13.194, 4.414, 6.125], [-6.572, 5.077, 5.868], [-2.172, 5.077, 5.868], [-10.972, 5.077, 5.868], [-7.728, 0.704, 5.869], [-3.328, 0.704, 5.869], [-12.128, 0.704, 5.869], [-7.706, 5.819, 7.602], [-3.306, 5.819, 7.602], [-12.106, 5.819, 7.602], [-6.595, 1.445, 7.602], [-2.195, 1.445, 7.602], [-10.996, 1.445, 7.602], [-8.774, 2.12, 7.812], [-4.374, 2.12, 7.812], [-13.174, 2.12, 7.812], [-5.528, 6.493, 7.812], [-1.127, 6.493, 7.812], [-9.928, 6.493, 7.812], [-7.7, 8.232, 8.207], [-3.3, 8.232, 8.207], [-12.1, 8.232, 8.207], [-6.6, 3.859, 8.207], [-2.2, 3.859, 8.207], [-11.0, 3.859, 8.207], [-8.8, 4.54, 8.384], [-4.4, 4.54, 8.384], [0.0, 4.54, 8.384], [-5.5, 0.167, 8.384], [-1.1, 0.167, 8.384], [-9.9, 0.167, 8.384], [-5.509, 5.257, 9.758], [-1.108, 5.258, 9.766], [-9.907, 5.258, 9.763], [-8.796, 0.888, 9.753], [-4.394, 0.884, 9.755], [0.007, 0.89, 9.77], [-6.588, 1.58, 9.933], [-2.189, 1.575, 9.938], [-10.991, 1.587, 9.938], [-7.714, 5.951, 9.933], [-3.311, 5.95, 9.933], [-12.111, 5.945, 9.934], [-5.514, 7.671, 10.313], [-1.111, 7.669, 10.319], [-9.919, 7.672, 10.305], [-8.786, 3.301, 10.324], [-4.384, 3.296, 10.316], [-13.186, 3.292, 10.327], [-6.602, 3.995, 10.54], [-2.199, 3.992, 10.538], [-10.997, 3.987, 10.541], [-7.703, 8.372, 10.527], [-3.302, 8.357, 10.528], [-12.103, 8.38, 10.534], [-7.7, 4.705, 12.018], [-3.309, 4.709, 11.994], [-12.115, 4.694, 11.976], [-6.586, 0.332, 11.974], [-2.186, 0.325, 11.989], [-10.995, 0.349, 12.0], [-8.793, 1.057, 12.02], [-4.39, 1.03, 12.021], [-13.191, 1.043, 12.061], [-5.515, 5.429, 12.024], [-1.104, 5.41, 12.045], [-9.902, 5.417, 12.038], [-7.732, 7.135, 12.386], [-3.312, 7.12, 12.399], [-12.107, 7.135, 12.384], [-6.565, 2.75, 12.406], [-2.201, 2.749, 12.404], [-10.964, 2.763, 12.433], [-8.738, 3.4, 12.62], [-4.383, 3.431, 12.583], [-13.178, 3.387, 12.607], [-5.537, 7.762, 12.606], [-1.122, 7.771, 12.589], [-9.933, 7.798, 12.552], [-17.578, 8.167, 14.897], [-20.309, 9.174, 14.53], [-9.694, 6.998, 14.781], [-12.352, 8.293, 15.039], [-15.02, 9.602, 14.656], [-17.533, 11.072, 14.748], [-20.17, 11.977, 15.248], [-9.854, 9.972, 14.833], [-12.481, 11.136, 14.888], [-14.92, 12.617, 15.064], [-17.391, 13.994, 14.71], [-20.088, 6.144, 14.939], [-9.639, 12.864, 14.863], [-12.243, 14.003, 14.582], [-14.812, 6.72, 14.827], [-15.744, 8.073, 17.487], [-18.425, 9.254, 17.494], [-21.04, 7.381, 17.613], [-10.472, 8.513, 17.463], [-13.11, 9.758, 17.63], [-15.736, 10.947, 17.648], [-18.321, 12.166, 17.617], [-21.099, 10.251, 17.563], [-10.489, 11.453, 17.668], [-13.079, 12.679, 17.466], [-15.736, 13.907, 17.64], [-18.357, 6.329, 17.511], [-21.06, 13.236, 17.699], [-10.518, 14.356, 17.449], [-13.138, 6.822, 17.654], [-17.488, 7.898, 20.376], [-20.128, 9.064, 20.376], [-9.568, 7.314, 20.376], [-12.208, 8.481, 20.376], [-14.848, 9.647, 20.376], [-17.488, 10.813, 20.376], [-20.128, 11.979, 20.376], [-9.568, 10.23, 20.376], [-12.208, 11.396, 20.376], [-14.848, 12.562, 20.376], [-17.488, 13.729, 20.376], [-20.128, 6.148, 20.376], [-9.568, 13.146, 20.376], [-12.208, 14.312, 20.376], [-14.848, 6.731, 20.376], [-15.728, 8.092, 23.161], [-18.368, 9.258, 23.161], [-21.008, 7.509, 23.161], [-10.448, 8.675, 23.161], [-13.088, 9.841, 23.161], [-15.728, 11.008, 23.161], [-18.368, 12.174, 23.161], [-21.008, 10.424, 23.161], [-10.448, 11.591, 23.161], [-13.088, 12.757, 23.161], [-15.728, 13.923, 23.161], [-18.368, 6.343, 23.161], [-21.008, 13.34, 23.161], [-10.448, 14.506, 23.161], [-13.088, 6.926, 23.161]]}, "structure_relaxed_by_DFT": {"cell_angstrom": [[0.0, 8.747, 0.0], [-13.201, 0.0, 0.0], [0.0, 0.0, 28.661]], "elements": ["B", "B", "B", "B", "B", "B", "Mo", "Mo", "Mo", "Mo", "Mo", "Mo", "Mo", "Mo", "Mo", "Mo", "Mo", "Mo", "B", "B", "B", "B", "B", "B", "B", "B", "B", "B", "B", "B", "Mo", "Mo", "Mo", "Mo", "Mo", "Mo", "Mo", "Mo", "Mo", "Mo", "Mo", "Mo", "B", "B", "B", "B", "B", "B", "B", "B", "B", "B", "B", "B", "Mo", "Mo", "Mo", "Mo", "Mo", "Mo", "Mo", "Mo", "Mo", "Mo", "Mo", "Mo", "B", "B", "B", "B", "B", "B", "B", "B", "B", "B", "B", "B", "Mo", "Mo", "Mo", "Mo", "Mo", "Mo", "Mo", "Mo", "Mo", "Mo", "Mo", "Mo", "B", "B", "B", "B", "B", "B", "Cd", "Cd", "Cd", "Cd", "Cd", "Cd", "Cd", "Cd", "Cd", "Cd", "Cd", "Cd", "Cd", "Cd", "Cd", "Cd", "Cd", "Cd", "Cd", "Cd", "Cd", "Cd", "Cd", "Cd", "Cd", "Cd", "Cd", "Cd", "Cd", "Cd", "Cd", "Cd", "Cd", "Cd", "Cd", "Cd", "Cd", "Cd", "Cd", "Cd", "Cd", "Cd", "Cd", "Cd", "Cd", "Cd", "Cd", "Cd", "Cd", "Cd", "Cd", "Cd", "Cd", "Cd", "Cd", "Cd", "Cd", "Cd", "Cd", "Cd"], "positions_angstrom": [[-5.514, 6.449, 5.5], [-1.114, 6.449, 5.5], [-9.914, 6.449, 5.5], [-8.788, 2.076, 5.5], [-4.388, 2.076, 5.5], [-13.188, 2.076, 5.5], [-6.59, 2.667, 5.799], [-2.19, 2.667, 5.799], [-10.99, 2.667, 5.799], [-7.711, 7.04, 5.798], [-3.31, 7.04, 5.798], [-12.111, 7.04, 5.798], [-5.507, 0.04, 6.126], [-1.107, 0.04, 6.126], [-9.907, 0.04, 6.126], [-8.794, 4.414, 6.125], [-4.393, 4.414, 6.125], [-13.194, 4.414, 6.125], [-6.572, 5.077, 5.868], [-2.172, 5.077, 5.868], [-10.972, 5.077, 5.868], [-7.728, 0.704, 5.869], [-3.328, 0.704, 5.869], [-12.128, 0.704, 5.869], [-7.706, 5.819, 7.602], [-3.306, 5.819, 7.602], [-12.106, 5.819, 7.602], [-6.595, 1.445, 7.602], [-2.195, 1.445, 7.602], [-10.996, 1.445, 7.602], [-8.774, 2.12, 7.812], [-4.374, 2.12, 7.812], [-13.174, 2.12, 7.812], [-5.528, 6.493, 7.812], [-1.127, 6.493, 7.812], [-9.928, 6.493, 7.812], [-7.7, 8.232, 8.207], [-3.3, 8.232, 8.207], [-12.1, 8.232, 8.207], [-6.6, 3.859, 8.207], [-2.2, 3.859, 8.207], [-11.0, 3.859, 8.207], [-8.8, 4.54, 8.384], [-4.4, 4.54, 8.384], [0.0, 4.54, 8.384], [-5.5, 0.167, 8.384], [-1.1, 0.167, 8.384], [-9.9, 0.167, 8.384], [-5.506, 5.264, 9.756], [-1.104, 5.254, 9.756], [-9.906, 5.256, 9.752], [-8.799, 0.89, 9.748], [-4.393, 0.882, 9.745], [0.005, 0.889, 9.757], [-6.59, 1.568, 9.906], [-2.187, 1.565, 9.912], [-10.992, 1.576, 9.916], [-7.713, 5.945, 9.912], [-3.307, 5.94, 9.91], [-12.112, 5.933, 9.907], [-5.521, 7.67, 10.316], [-1.111, 7.67, 10.318], [-9.923, 7.671, 10.304], [-8.777, 3.302, 10.326], [-4.382, 3.298, 10.319], [-13.184, 3.294, 10.33], [-6.607, 3.999, 10.526], [-2.204, 3.988, 10.528], [-11.002, 3.985, 10.534], [-7.696, 8.366, 10.52], [-3.292, 8.356, 10.52], [-12.096, 8.374, 10.519], [-7.683, 4.699, 12.06], [-3.296, 4.694, 12.019], [-12.092, 4.678, 12.007], [-6.603, 0.308, 11.969], [-2.205, 0.304, 12.004], [-11.01, 0.329, 12.028], [-8.815, 1.04, 11.994], [-4.411, 1.016, 11.993], [-13.209, 1.019, 12.033], [-5.502, 5.417, 12.012], [-1.088, 5.393, 12.023], [-9.881, 5.402, 12.001], [-7.738, 7.122, 12.374], [-3.322, 7.103, 12.358], [-12.118, 7.12, 12.336], [-6.561, 2.741, 12.348], [-2.191, 2.738, 12.37], [-10.944, 2.747, 12.405], [-8.73, 3.382, 12.636], [-4.384, 3.403, 12.573], [-13.174, 3.363, 12.604], [-5.525, 7.736, 12.599], [-1.124, 7.741, 12.576], [-9.934, 7.774, 12.54], [-17.569, 8.152, 14.876], [-20.25, 9.253, 14.446], [-9.741, 6.99, 14.741], [-12.361, 8.365, 14.918], [-14.998, 9.65, 14.655], [-17.542, 11.028, 14.71], [-20.17, 12.077, 15.122], [-9.775, 10.001, 14.816], [-12.437, 11.181, 14.853], [-14.919, 12.652, 14.962], [-17.472, 13.958, 14.724], [-20.104, 6.271, 14.958], [-9.705, 12.9, 14.837], [-12.315, 14.1, 14.643], [-14.894, 6.737, 14.798], [-15.729, 8.133, 17.409], [-18.43, 9.288, 17.476], [-21.086, 7.374, 17.635], [-10.499, 8.502, 17.348], [-13.112, 9.79, 17.538], [-15.747, 11.011, 17.591], [-18.341, 12.2, 17.503], [-21.129, 10.229, 17.345], [-10.499, 11.457, 17.614], [-13.102, 12.695, 17.401], [-15.756, 13.951, 17.526], [-18.391, 6.381, 17.468], [-21.092, 13.21, 17.569], [-10.534, 14.358, 17.417], [-13.142, 6.86, 17.589], [-17.492, 7.873, 20.203], [-20.132, 9.039, 20.203], [-9.572, 7.29, 20.203], [-12.212, 8.456, 20.203], [-14.852, 9.622, 20.203], [-17.492, 10.789, 20.203], [-20.132, 11.955, 20.203], [-9.572, 10.206, 20.203], [-12.212, 11.372, 20.203], [-14.852, 12.538, 20.203], [-17.492, 13.704, 20.203], [-20.132, 6.124, 20.203], [-9.572, 13.121, 20.203], [-12.212, 14.287, 20.203], [-14.852, 6.707, 20.203], [-15.732, 8.067, 22.989], [-18.372, 9.234, 22.989], [-21.012, 7.484, 22.989], [-10.452, 8.65, 22.989], [-13.092, 9.817, 22.989], [-15.732, 10.983, 22.989], [-18.372, 12.149, 22.989], [-21.012, 10.4, 22.989], [-10.452, 11.566, 22.989], [-13.092, 12.732, 22.989], [-15.732, 13.899, 22.989], [-18.372, 6.318, 22.989], [-21.012, 13.315, 22.989], [-10.452, 14.482, 22.989], [-13.092, 6.901, 22.989]]}, "work_of_adhesion_is_capped": "The calculated work to part is larger than the metal's own work of cohesion, so the work of adhesion is the latter. The work to part is the interface's, and a margin of under about 0.1 J/m² doesn't settle which would break first.", "run_times": ["search of a film's placings with PET-MAD (156 atoms): 93 s on 16 vCPUs (AMD EPYC).", "r²SCAN+rVV10 relaxation of a slab, 5 runs (60 to 156 atoms): 76 to 399 s each on 16 vCPUs (AMD EPYC, Intel Xeon)."]}